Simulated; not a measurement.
{"material": "amorphous SiO₂/largely crystalline HfO₂ with an oxide layer of 75% Ge and 25% Ce", "family": "dipole layers between amorphous silica and largely crystalline hafnia", "design": {"dopant": "Ge", "codopant": "Ce", "share": 25}, "added_cations_1e14_per_cm2": {"Ce": 1.81, "Ge": 5.44}, "method": "Learned potentials made this structure. NEP89 quenched the two films, and PET-MAD relaxed them, and then, with every mass set to 25 u, melted the middle of the stack at 5000 K, held it at 3200 K for 4.5 ps, cooled it to 1400 K in 9 ps and then to 100 K, and relaxed it. r²SCAN at 500 eV (PAW, Γ point, dipole correction) then relaxed it for up to 12 steps, towards 0.12 eV/Å. Atoms tagged 0 stayed where the potentials put them, and those tagged 2 moved as one body. The undoped stacks' and crystalline oxides' values were calculated beforehand in the DFT code, with the same PAW files. A threshold shift is the vacuum step of a blank, which is the same stack with a layer of HfO₂, less this stack's.", "check_against_measurements": "This method missed its check: for six elements, differences between mean shifts were 0.32 V off, where 0.25 was allowed and predicting no change gives 0.44. That supports a large change's direction, and not its size. The other quantities are unchecked. No measured shift was compared for Ce. No measured shift was compared for Ge.", "limits": "There is no silicon channel, gate metal or fixed charge, and the layer was put at the interface by hand. The potentials have no explicit long-range electrostatics. PET-MAD's energies favour large dipoles more than r²SCAN's do, so it probably exaggerates differences between layers. The slab's free faces can set its gap. The melt's height is fixed by an assumed volume for each oxide, which the added thickness mostly repeats.", "note": "This is one small glass. Its step scatters from glass to glass by 0.6 to 1.2 V, depending on the layer, so only the mean of many is a prediction. A state's shares are as the DFT code divides it among the atoms, and another division would give other shares.", "zero_of_the_shifts": "The blank only adds HfO₂ to HfO₂, which should shift nothing, yet its vacuum step lies 0.26 ± 0.05 V from that of the stack with no layer, for an unknown cause. So the zero of these shifts is unsure by about that much, and those from the blank were mostly more negative than the measured ones.", "threshold_shift_of_all_cells_V": {"mean": -0.281, "standard_error": 0.07, "cells": 121, "mean_from_the_stack_with_no_layer": -0.006}, "r2SCAN": {"vacuum_step_hafnia_less_silica_eV": -1.175, "slab_gap_eV": 1.319, "highest_filled_state_shares": {"O": 0.94, "Si": 0.0, "Hf": 0.04, "Ge": 0.01, "Ce": 0.0}, "lowest_empty_state_shares": {"O": 0.03, "Si": 0.0, "Hf": 0.0, "Ge": 0.0, "Ce": 0.97}, "threshold_shift_V": -0.444, "largest_force_left_eV_per_angstrom": 0.091, "dopants": {"Ce": {"effective_coordination_number": 5.01, "oxygen_bond_angstrom": 2.262, "share_of_its_oxygens_on_Si": 0.46, "share_of_its_oxygens_on_Hf": 0.46}, "Ge": {"effective_coordination_number": 4.11, "oxygen_bond_angstrom": 1.768, "share_of_its_oxygens_on_Si": 0.43, "share_of_its_oxygens_on_Hf": 0.33}}, "Si_O_Si_bridges": 37, "oxygens_on_one_Si": 22, "O_O_bonds": 0}, "structure_from_the_learned_potentials": {"cell_angstrom": [10.5, 10.5, 29.0], "elements": "O O O O O O Si Si O Si Si O Si Si O O O Si O O O O O Si O Si O O O O O O Si O O Si Si Si O Si O O O O Si O O O Si O O Si Si Si O Si O O O Si O Si O O O Si O O O Si O O O Hf O Hf O O Hf O O O O O Hf Hf O O O O O O Hf O Hf O O O O Hf O O O O O O Hf Hf Hf Hf O O Hf O O O Hf Hf O O O Hf O O O Hf Hf Hf O Hf O O O Hf Hf O O Hf O O O O O Hf O O O O Ge O O O O O Ce Ge O Ge Ce O O Ge O O O O Ge Ge", "tags": "010010110101110000001111100001100101110110010101000011100010001111111111211221122212122212112112111122211112121122222122212122222121121112112111111111111111111111111111", "positions_angstrom": [[6.141, 8.973, 7.312], [6.496, 1.639, 12.507], [9.391, 1.949, 9.072], [10.166, 5.298, 6.266], [1.066, 7.549, 9.712], [6.963, 2.756, 8.424], [8.343, 3.198, 9.196], [9.484, 7.905, 14.562], [1.742, 6.793, 5.494], [5.059, 8.773, 10.223], [8.683, 5.002, 6.872], [8.663, 1.853, 17.683], [9.233, 6.307, 12.203], [3.172, 9.246, 12.411], [5.403, 3.307, 6.467], [3.148, 7.397, 7.671], [1.824, 9.548, 7.995], [3.17, 6.574, 6.266], [3.683, 3.306, 8.444], [4.172, 9.455, 9.061], [5.016, 0.207, 18.056], [0.105, 1.353, 16.069], [9.827, 5.982, 10.735], [2.524, 3.473, 9.626], [5.846, 7.461, 9.724], [0.199, 6.823, 6.016], [8.494, 9.266, 6.588], [4.538, 7.1, 5.538], [6.724, 8.22, 5.017], [1.849, 2.005, 9.987], [8.802, 2.487, 13.485], [7.877, 6.436, 6.651], [0.592, 8.653, 8.582], [1.421, 4.718, 9.39], [10.077, 9.801, 9.065], [9.033, 0.429, 9.555], [0.889, 6.03, 10.274], [2.984, 4.405, 18.05], [7.638, 0.006, 8.826], [6.365, 5.959, 12.653], [4.001, 8.354, 11.366], [3.407, 5.007, 6.518], [8.854, 4.558, 8.445], [1.621, 5.83, 11.747], [5.357, 8.448, 5.955], [9.949, 7.514, 13.029], [4.016, 9.436, 6.297], [3.212, 3.772, 11.075], [8.147, 7.855, 5.806], [7.968, 3.675, 6.187], [6.979, 1.038, 6.479], [7.304, 10.127, 7.3], [2.56, 1.191, 11.229], [5.222, 5.979, 9.868], [1.948, 0.675, 18.081], [4.506, 4.257, 7.433], [0.11, 7.644, 7.418], [5.345, 5.358, 8.347], [5.406, 7.031, 13.372], [3.329, 9.028, 7.745], [9.567, 7.525, 5.038], [6.842, 2.643, 6.814], [7.698, 6.704, 12.108], [2.601, 6.497, 15.625], [2.146, 10.117, 11.464], [1.314, 0.433, 16.58], [3.676, 6.071, 10.357], [4.15, 1.271, 10.858], [5.82, 5.276, 11.229], [3.186, 5.259, 11.717], [8.152, 7.994, 19.919], [8.838, 0.592, 11.175], [10.368, 3.671, 23.982], [4.168, 7.661, 14.895], [10.364, 5.444, 20.382], [10.366, 10.361, 22.456], [5.116, 9.243, 22.169], [2.247, 1.766, 12.699], [5.226, 6.224, 19.644], [5.116, 6.521, 21.97], [5.117, 3.991, 22.16], [6.864, 3.672, 23.979], [3.317, 5.642, 20.358], [8.616, 9.246, 22.163], [1.404, 7.609, 16.984], [6.866, 5.11, 22.45], [10.368, 6.477, 23.921], [10.364, 1.228, 23.933], [4.44, 2.176, 14.652], [1.615, 9.241, 22.164], [9.739, 4.136, 15.59], [10.184, 7.382, 18.444], [1.615, 7.769, 23.553], [7.408, 3.654, 15.815], [5.263, 0.736, 16.034], [8.617, 3.996, 22.167], [4.795, 8.086, 19.273], [5.423, 2.447, 17.093], [9.822, 10.297, 19.683], [3.535, 9.392, 18.633], [5.124, 1.27, 21.972], [8.616, 6.524, 21.967], [3.363, 8.917, 23.983], [3.024, 3.823, 16.554], [0.575, 9.486, 16.736], [6.891, 6.553, 18.197], [5.473, 1.291, 19.779], [1.616, 2.522, 23.558], [8.914, 0.233, 16.106], [5.115, 7.77, 23.556], [8.884, 4.554, 18.306], [9.531, 5.038, 13.205], [10.368, 5.108, 22.45], [3.367, 6.475, 23.925], [1.62, 6.518, 21.967], [10.364, 8.918, 23.98], [3.366, 10.355, 22.455], [6.834, 7.669, 16.57], [6.865, 6.478, 23.924], [6.866, 8.919, 23.982], [8.617, 1.276, 21.972], [8.582, 1.581, 19.786], [1.618, 3.989, 22.163], [1.936, 8.23, 19.112], [3.367, 3.669, 23.98], [3.367, 5.107, 22.45], [8.615, 7.774, 23.552], [5.118, 2.524, 23.554], [3.369, 1.227, 23.924], [8.517, 6.05, 19.608], [1.612, 1.269, 21.975], [2.701, 3.244, 19.183], [6.941, 0.135, 20.281], [6.866, 10.362, 22.457], [1.51, 6.466, 19.91], [10.396, 2.362, 20.002], [6.846, 5.296, 20.408], [8.616, 2.523, 23.559], [2.572, 0.662, 15.522], [0.148, 7.155, 15.448], [6.87, 1.229, 23.932], [7.115, 0.762, 15.543], [3.396, 0.328, 20.26], [1.704, 1.701, 19.809], [4.514, 4.978, 18.2], [6.103, 9.805, 10.908], [4.333, 10.262, 13.112], [8.082, 3.336, 10.798], [8.119, 2.001, 11.968], [5.4, 6.385, 15.948], [8.115, 7.228, 15.145], [8.269, 9.262, 17.409], [1.592, 3.34, 14.502], [6.822, 4.722, 13.648], [5.129, 4.122, 15.932], [2.708, 2.026, 14.345], [3.464, 5.223, 13.295], [5.351, 0.543, 11.88], [1.319, 5.328, 14.322], [6.86, 2.622, 19.748], [5.496, 9.03, 15.766], [9.215, 8.844, 18.896], [3.132, 8.672, 16.78], [1.85, 5.621, 18.084], [2.681, 8.373, 13.644], [9.33, 9.493, 14.633], [8.77, 3.51, 16.984], [8.421, 4.046, 14.279]]}, "structure_after_r2SCAN": {"cell_angstrom": [10.5, 10.5, 29.0], "elements": "O O O O O O Si Si O Si Si O Si Si O O O Si O O O O O Si O Si O O O O O O Si O O Si Si Si O Si O O O O Si O O O Si O O Si Si Si O Si O O O Si O Si O O O Si O O O Si O O O Hf O Hf O O Hf O O O O O Hf Hf O O O O O O Hf O Hf O O O O Hf O O O O O O Hf Hf Hf Hf O O Hf O O O Hf Hf O O O Hf O O O Hf Hf Hf O Hf O O O Hf Hf O O Hf O O O O O Hf O O O O Ge O O O O O Ce Ge O Ge Ce O O Ge O O O O Ge Ge", "tags": "010010110101110000001111100001100101110110010101000011100010001111111111211221122212122212112112111122211112121122222122212122222121121112112111111111111111111111111111", "positions_angstrom": [[6.141, 8.973, 7.312], [6.542, 1.612, 12.492], [9.391, 1.949, 9.072], [10.166, 5.298, 6.266], [1.141, 7.582, 9.699], [6.963, 2.756, 8.424], [8.344, 3.199, 9.19], [9.636, 8.213, 14.33], [1.742, 6.793, 5.494], [5.083, 8.774, 10.19], [8.683, 5.002, 6.872], [8.862, 2.172, 17.465], [9.304, 6.521, 12.081], [3.12, 9.243, 12.26], [5.403, 3.307, 6.467], [3.148, 7.397, 7.671], [1.824, 9.548, 7.995], [3.17, 6.574, 6.266], [3.683, 3.306, 8.444], [4.172, 9.455, 9.061], [5.198, 0.622, 17.811], [0.315, 1.705, 15.846], [9.881, 6.047, 10.649], [2.533, 3.496, 9.613], [5.875, 7.485, 9.659], [0.199, 6.823, 6.016], [8.494, 9.266, 6.588], [4.538, 7.1, 5.538], [6.724, 8.22, 5.017], [1.859, 2.026, 9.916], [8.852, 2.675, 13.433], [7.877, 6.436, 6.651], [0.592, 8.653, 8.582], [1.451, 4.746, 9.372], [10.077, 9.801, 9.065], [9.034, 0.431, 9.562], [0.951, 6.065, 10.254], [3.127, 4.78, 17.709], [7.638, 0.006, 8.826], [6.446, 6.149, 12.521], [3.998, 8.325, 11.288], [3.407, 5.007, 6.518], [8.854, 4.558, 8.445], [1.684, 5.877, 11.731], [5.357, 8.448, 5.955], [10.01, 7.798, 12.785], [4.016, 9.436, 6.297], [3.197, 3.772, 11.084], [8.147, 7.855, 5.806], [7.968, 3.675, 6.187], [6.979, 1.038, 6.479], [7.304, 10.127, 7.3], [2.571, 1.182, 11.122], [5.264, 6.004, 9.833], [2.113, 0.992, 17.897], [4.506, 4.257, 7.433], [0.11, 7.644, 7.418], [5.345, 5.358, 8.347], [5.479, 7.222, 13.212], [3.329, 9.028, 7.745], [9.567, 7.525, 5.038], [6.842, 2.643, 6.814], [7.763, 6.886, 11.947], [2.799, 6.836, 15.503], [2.166, 10.101, 11.248], [1.487, 0.768, 16.398], [3.723, 6.048, 10.321], [4.178, 1.306, 10.844], [5.916, 5.341, 11.17], [3.234, 5.274, 11.691], [8.297, 8.381, 19.662], [8.86, 0.622, 11.182], [10.609, 4.075, 23.742], [4.309, 8.072, 14.723], [10.605, 5.86, 20.154], [10.607, 10.765, 22.216], [5.358, 9.647, 21.929], [2.192, 1.622, 12.618], [5.451, 6.548, 19.32], [5.357, 6.925, 21.73], [5.358, 4.396, 21.92], [7.106, 4.076, 23.739], [3.56, 5.993, 20.108], [8.857, 9.65, 21.923], [1.552, 7.99, 16.771], [7.107, 5.514, 22.21], [10.61, 6.881, 23.681], [10.605, 1.632, 23.693], [4.562, 2.423, 14.299], [1.856, 9.646, 21.924], [9.932, 4.369, 15.453], [10.356, 7.77, 18.202], [1.857, 8.173, 23.313], [7.567, 4.092, 15.722], [5.426, 1.094, 15.774], [8.858, 4.4, 21.927], [5.014, 8.416, 18.93], [5.476, 2.888, 16.702], [9.99, 10.678, 19.412], [3.74, 9.762, 18.387], [5.365, 1.674, 21.732], [8.857, 6.928, 21.727], [3.604, 9.321, 23.744], [3.052, 4.257, 16.183], [0.704, 9.846, 16.53], [7.123, 6.862, 17.927], [5.69, 1.629, 19.565], [1.857, 2.926, 23.318], [9.11, 0.592, 15.839], [5.357, 8.174, 23.316], [9.115, 4.85, 18.195], [9.62, 5.318, 13.146], [10.61, 5.512, 22.21], [3.608, 6.879, 23.685], [1.862, 6.923, 21.727], [10.606, 9.323, 23.74], [3.607, 10.76, 22.215], [7.011, 8.037, 16.352], [7.107, 6.882, 23.684], [7.108, 9.324, 23.742], [8.858, 1.68, 21.732], [8.8, 1.962, 19.558], [1.859, 4.393, 21.923], [2.147, 8.601, 18.885], [3.609, 4.073, 23.74], [3.608, 5.511, 22.21], [8.857, 8.178, 23.312], [5.359, 2.928, 23.314], [3.61, 1.631, 23.685], [8.747, 6.443, 19.392], [1.854, 1.673, 21.735], [2.876, 3.609, 18.832], [7.179, 0.507, 20.046], [7.108, 10.766, 22.217], [1.766, 6.832, 19.68], [10.633, 2.722, 19.774], [7.062, 5.682, 20.164], [8.858, 2.927, 23.319], [2.777, 0.972, 15.389], [0.304, 7.485, 15.232], [7.112, 1.633, 23.692], [7.291, 1.154, 15.362], [3.63, 0.691, 20.028], [1.93, 2.086, 19.574], [4.652, 5.348, 17.861], [6.117, 9.804, 10.884], [4.322, 10.2, 13.038], [8.082, 3.364, 10.784], [8.152, 2.049, 11.964], [5.53, 6.799, 15.757], [8.26, 7.554, 14.921], [8.429, 9.626, 17.141], [1.693, 3.527, 14.143], [6.913, 4.937, 13.544], [5.252, 4.522, 15.524], [2.827, 2.222, 14.104], [3.626, 5.292, 13.241], [5.371, 0.543, 11.849], [1.522, 5.519, 14.367], [7.047, 2.974, 19.444], [5.675, 9.419, 15.554], [9.368, 9.229, 18.64], [3.277, 9.072, 16.542], [1.99, 5.983, 17.843], [2.616, 8.414, 13.507], [9.489, 9.808, 14.397], [8.942, 3.85, 16.851], [8.559, 4.295, 14.165]]}, "run_times": ["melt and quench of 2 cells with the learned potential PET-MAD, 64 runs (168 atoms): 2,099 to 6,248 s each on 4 vCPUs (AMD EPYC, Intel Xeon).", "r²SCAN relaxation, 127 runs (168 atoms): 336 to 10,335 s each on 16 vCPUs (AMD EPYC, Intel Xeon).", "HSE06 single point, 4 runs (168 atoms): 605 to 1,280 s each on 16 vCPUs (AMD EPYC, Intel Xeon)."]}